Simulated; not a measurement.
{"formula": "Sr3Pd2As4", "space_group": "C2/m", "property": "plasma frequency and Fermi velocity", "method": {"name": "r²SCAN", "program": "The DFT code and BoltzTraP2 26.3.1", "known_error": "In our tests on 28 metals, its plasma frequencies missed the measured ones by 13% in the median and were mostly too high, most of all in the magnets Fe and FeSn, at 1.7 and 2.6 times the measured."}, "notes": ["BoltzTraP2 interpolated the bands from 2023 irreducible k-points. The sums over the Fermi surface are at 300 K, without spin–orbit coupling. The plasma frequency is Drude's, unscreened. All electrons are taken to have one mean free path λ, which isn't calculated. Correlations that make electrons heavier are left out."], "values": {"plasma_frequency_eV": 3.09, "rms_fermi_velocity_1e5_m_per_s": 4.55, "resistivity_times_mean_free_path_1e-16_ohm_m2": 26.8, "lowest_plasma_frequency_eV": 1.67, "highest_plasma_frequency_eV": 4.13, "resistivity_times_mean_free_path_along_best_axis_1e-16_ohm_m2": 17.4, "resistivity_times_mean_free_path_along_worst_axis_1e-16_ohm_m2": 66.5}, "structure": {"cell": {"a": 11.474, "b": 4.443, "c": 8.546, "beta": 98.69}, "sites": [["Sr", "2a", 0, 0, 0], ["Sr", "4i", 0.3368, 0, 0.3346], ["Pd", "4i", 0.3896, 0, 0.7185], ["As", "4i", 0.0572, 0, 0.3846], ["As", "4i", 0.2792, 0, 0.941]], "relaxed_in": "r²SCAN", "starting_structure": "a calculated one from the Alexandria database"}, "ground_state": {"method": "r²SCAN", "program": "dft", "energy_above_hull_meV_per_atom": 7, "magnetic_order": "none"}, "notes_on_the_results": {"notes": ["The plasma frequency is 4.13 eV along b, 2.96 at 2° from [10−1] and 1.67 at 19° from [101], with a root mean square of 3.09. On their own k-mesh, these sums have 0.42 states per eV and atom at the Fermi level.", "The resistivity times λ is 17.4 × 10⁻¹⁶ Ω m² along b, 25.5 at 11° from [10−1] and 66.5 at 22° from the normal to the ab plane, with a harmonic mean of 26.8."]}, "run_times": {"this_property": ["r²SCAN single point with band energies, 8 runs (9 atoms, 225 k-points): from 14 s (bands at 112 k-points) to 31 s (bands at 1,011 k-points) on 16 vCPUs (AMD EPYC), summing to 3.1 min.", "BoltzTraP2, band interpolation and Boltzmann transport, 4 runs (9 atoms, 3 bands): from 4 s (112 irreducible k-points) to 11 s (2,023 irreducible k-points) on 4 vCPUs (AMD EPYC), summing to 25 s.", "Together these used 52 vCPU-minutes."]}}